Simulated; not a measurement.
{"formula": "Sn2As2Te5", "space_group": "P-3m1", "property": "band gap", "method": {"name": "HSE06, without phonons or spin–orbit coupling, but for the values that name the coupling", "program": "dft"}, "notes": ["HSE06's band edges were sought on its k-mesh, at points where the ground state's bands lie at or near their edges, and where its own levels pointed to a narrower gap. So a place that symmetry doesn't fix is usually taken from those bands, and is only rough.", "The change that spin–orbit coupling makes to the gap is from HSE06 made self-consistent with it.", "The gap with the coupling is the one to compare with measurement.", "In our tests on 16 gaps under 4 eV, HSE06 with the coupling was 0.2 eV narrower than measured on average, and it can be 1 eV narrower in an ionic crystal.", "Coordinates of k are in the reciprocal axes of the conventional cell."], "caution": "Some of these results are doubtful; see the notes after them.", "structure": {"cell": {"a": 4.239, "c": 17.031}, "sites": [["Sn", "2d", "1/3", "2/3", 0.1148], ["As", "2c", 0, 0, 0.3325], ["Te", "1a", 0, 0, 0], ["Te", "2d", "1/3", "2/3", 0.419], ["Te", "2d", "1/3", "2/3", 0.7739]], "relaxed_in": "r²SCAN+rVV10", "starting_structure": "a calculated one, made by putting other elements into a structure from the Materials Project or the Crystallography Open Database and relaxing it with the learned potential PET-OMat"}, "values": {"band_gap_eV": 0.29, "gap_type": "indirect, but nearly direct", "valence_top_at": "near k = (0.1, 0, 0.3)", "conduction_bottom_at": "near k = (0.06, 0.06, 0)", "least_direct_gap_eV": 0.3, "least_direct_gap_at": "near k = (0.06, 0.06, 0.01)", "band_gap_with_spin_orbit_eV": 0.11, "gap_type_with_spin_orbit": "indirect", "least_direct_gap_with_spin_orbit_eV": 0.23}, "ground_state": {"method": "r²SCAN+rVV10", "program": "dft", "energy_above_hull_meV_per_atom": 34, "band_gap_eV": 0.14, "band_gap_with_spin_orbit_eV": 0.0, "magnetic_order": "none"}, "notes_on_the_results": {"notes": ["At their nearest, the two edges' k-points lie 0.14 Å⁻¹ apart.", "In so narrow a gap the coupling may have inverted the bands, which this calculation doesn't check."], "on_the_method": {"known_error": "In our tests on 27 semiconductors to which it gave under 1 eV, HSE06 missed the measured gap by 0.2 eV on average."}}, "run_times": {"this_property": ["HSE06 single point with band energies, 12 runs (9 atoms): from 21 s (36 k-points, bands at 15 k-points) to 1.8 min (98 k-points, bands at 8 k-points) on 16 vCPUs (AMD EPYC), summing to 8.8 min.", "HSE06+SOC single point with band energies, 4 runs (9 atoms, 36 k-points): from 81 s (bands at 3 k-points) to 2.8 min (bands at 2 k-points) on 32 vCPUs (AMD EPYC), summing to 8.1 min.", "Together these used 6.6 vCPU-hours."]}}